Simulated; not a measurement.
{"material": "amorphous SiO₂/largely crystalline HfO₂ with an oxide layer of 75% Ba and 25% La", "family": "dipole layers between amorphous silica and largely crystalline hafnia", "design": {"dopant": "Ba", "codopant": "La", "share": 25}, "added_cations_1e14_per_cm2": {"Ba": 5.44, "La": 1.81}, "method": "Learned potentials made this structure. NEP89 quenched the two films, and PET-MAD relaxed them, and then, with every mass set to 25 u, melted the middle of the stack at 5000 K, held it at 3200 K for 4.5 ps, cooled it to 1400 K in 9 ps and then to 100 K, and relaxed it. r²SCAN at 500 eV (PAW, Γ point, dipole correction) then relaxed it for up to 12 steps, towards 0.12 eV/Å. Atoms tagged 0 stayed where the potentials put them, and those tagged 2 moved as one body. The undoped stacks' and crystalline oxides' values were calculated beforehand in the DFT code, with the same PAW files. A threshold shift is the vacuum step of a blank, which is the same stack with a layer of HfO₂, less this stack's.", "check_against_measurements": "This method missed its check: for six elements, differences between mean shifts were 0.32 V off, where 0.25 was allowed and predicting no change gives 0.44. That supports a large change's direction, and not its size. The other quantities are unchecked. No measured shift was compared for Ba.", "limits": "There is no silicon channel, gate metal or fixed charge, and the layer was put at the interface by hand. The potentials have no explicit long-range electrostatics. PET-MAD's energies favour large dipoles more than r²SCAN's do, so it probably exaggerates differences between layers. The slab's free faces can set its gap. The melt's height is fixed by an assumed volume for each oxide, which the added thickness mostly repeats.", "note": "This is one small glass. Its step scatters from glass to glass by 0.6 to 1.2 V, depending on the layer, so only the mean of many is a prediction. A state's shares are as the DFT code divides it among the atoms, and another division would give other shares.", "zero_of_the_shifts": "The blank only adds HfO₂ to HfO₂, which should shift nothing, yet its vacuum step lies 0.26 ± 0.05 V from that of the stack with no layer, for an unknown cause. So the zero of these shifts is unsure by about that much, and those from the blank were mostly more negative than the measured ones.", "threshold_shift_of_all_cells_V": {"mean": -1.266, "standard_error": 0.076, "cells": 128, "mean_from_the_stack_with_no_layer": -1.001}, "r2SCAN": {"vacuum_step_hafnia_less_silica_eV": -0.436, "slab_gap_eV": 3.552, "highest_filled_state_shares": {"O": 0.93, "Si": 0.0, "Hf": 0.06, "La": 0.0, "Ba": 0.01}, "lowest_empty_state_shares": {"O": 0.52, "Si": 0.07, "Hf": 0.27, "La": 0.0, "Ba": 0.14}, "threshold_shift_V": -1.156, "largest_force_left_eV_per_angstrom": 0.498, "dopants": {"Ba": {"effective_coordination_number": 5.42, "oxygen_bond_angstrom": 2.7, "share_of_its_oxygens_on_Si": 0.37, "share_of_its_oxygens_on_Hf": 0.63}, "La": {"effective_coordination_number": 6.26, "oxygen_bond_angstrom": 2.474, "share_of_its_oxygens_on_Si": 0.45, "share_of_its_oxygens_on_Hf": 0.55}}, "Si_O_Si_bridges": 44, "oxygens_on_one_Si": 8, "O_O_bonds": 0}, "structure_from_the_learned_potentials": {"cell_angstrom": [10.5, 10.5, 30.0], "elements": "O O O Si O Si O Si O O O Si Si O Si O Si O O Si O O O Si Si O O O Si Si O Si O Si O Si O Si O Si O O Si O Si O O O O Si O O O O O O O O O O Si O Si O Si O O O O O Si O O O O O Hf O Hf Hf Hf Hf O O O O Hf O O Hf O O Hf O O Hf O O Hf O O O Hf O O O O Hf O Hf Hf O O O Hf O Hf O Hf O Hf O O Hf O O O O O O O O O O Hf Hf O Hf O Hf O O Hf O O O O La O O Ba Ba O Ba Ba O Ba La Ba O O", "tags": "00010110010111000001011011011100011010101001101101001010110000110101000111112111221121212222221222112111212122122211121211122221211211212212211211111111111111111", "positions_angstrom": [[5.747, 2.725, 7.83], [1.735, 3.892, 5.861], [0.318, 4.396, 8.008], [6.298, 2.99, 9.351], [6.294, 5.914, 7.69], [3.486, 3.435, 10.979], [3.307, 0.399, 13.712], [0.259, 4.372, 6.38], [9.318, 0.576, 5.599], [5.51, 4.614, 13.854], [5.131, 6.697, 5.594], [10.292, 7.55, 11.822], [1.161, 4.738, 9.37], [0.972, 0.439, 12.441], [8.843, 1.992, 6.26], [10.344, 5.91, 5.977], [7.461, 5.685, 8.792], [9.013, 8.357, 6.239], [1.593, 8.544, 7.963], [6.216, 7.527, 11.164], [6.5, 4.325, 5.639], [5.392, 8.696, 10.242], [0.255, 8.017, 10.31], [5.953, 2.95, 6.241], [1.535, 7.789, 9.37], [9.723, 0.086, 14.481], [3.918, 0.04, 8.826], [0.198, 4.663, 10.647], [9.656, 4.74, 11.882], [4.183, 8.924, 9.19], [9.634, 3.344, 5.77], [9.035, 6.769, 6.441], [1.346, 0.962, 8.632], [2.229, 1.416, 13.049], [8.628, 3.494, 11.519], [6.416, 5.857, 6.06], [9.671, 8.95, 12.427], [2.049, 9.017, 6.481], [7.123, 1.822, 10.206], [10.226, 0.905, 8.663], [5.078, 6.515, 11.815], [4.352, 7.884, 7.933], [3.193, 3.701, 6.589], [1.758, 6.225, 9.159], [4.512, 5.537, 13.008], [0.735, 9.336, 5.623], [2.868, 8.442, 10.082], [2.434, 3.836, 9.812], [9.304, 1.963, 7.829], [8.569, 1.958, 10.991], [8.743, 6.346, 8.014], [9.842, 10.011, 7.936], [1.612, 2.49, 14.06], [4.4, 3.028, 5.676], [9.176, 6.33, 11.83], [3.531, 5.275, 7.07], [4.994, 3.324, 10.291], [3.464, 4.558, 12.167], [7.236, 1.981, 5.924], [2.794, 10.474, 6.588], [9.833, 9.723, 6.336], [7.792, 6.409, 5.486], [9.962, 10.495, 12.919], [8.706, 0.996, 12.325], [3.943, 6.858, 6.696], [9.787, 1.291, 10.157], [7.516, 4.09, 9.109], [7.057, 6.589, 10.094], [2.828, 7.73, 5.883], [3.059, 2.506, 7.711], [2.815, 0.906, 7.941], [6.841, 8.343, 12.369], [5.324, 4.969, 17.331], [5.16, 0.39, 20.189], [1.014, 7.078, 12.727], [7.487, 4.097, 16.194], [0.497, 5.611, 24.084], [6.497, 5.664, 19.83], [5.68, 3.572, 15.614], [1.452, 6.377, 20.222], [2.248, 8.275, 22.979], [7.496, 5.611, 24.084], [3.81, 9.724, 17.819], [0.19, 6.458, 15.755], [7.498, 6.864, 22.5], [3.458, 2.755, 18.604], [9.246, 8.274, 22.982], [7.242, 0.075, 18.726], [7.495, 4.14, 22.696], [5.744, 3.024, 22.986], [0.496, 9.39, 22.696], [9.245, 4.463, 24.511], [7.498, 0.359, 24.09], [7.494, 1.613, 22.508], [5.182, 1.883, 16.601], [0.497, 0.358, 24.09], [5.751, 9.712, 24.511], [2.246, 4.461, 24.513], [3.925, 9.322, 19.722], [2.4, 8.0, 20.738], [7.499, 9.392, 22.693], [7.259, 2.715, 18.619], [7.249, 4.832, 18.181], [3.204, 5.229, 20.147], [5.741, 1.656, 24.462], [9.172, 4.461, 18.865], [2.245, 6.904, 24.451], [3.433, 4.582, 18.015], [5.746, 6.906, 24.454], [3.995, 5.611, 24.082], [0.412, 0.723, 20.529], [3.993, 4.138, 22.694], [9.244, 9.71, 24.514], [9.248, 1.654, 24.462], [10.209, 5.711, 17.547], [1.682, 5.622, 18.209], [7.056, 1.486, 20.219], [2.244, 1.651, 24.464], [9.476, 2.533, 18.277], [5.744, 4.466, 24.508], [3.752, 1.923, 20.403], [5.517, 8.264, 20.872], [10.352, 6.928, 19.275], [2.244, 3.021, 22.989], [0.496, 6.863, 22.498], [3.997, 6.864, 22.498], [2.249, 9.709, 24.509], [6.634, 9.627, 15.796], [9.249, 6.904, 24.456], [2.488, 0.197, 20.291], [3.211, 4.085, 16.08], [0.496, 1.611, 22.507], [2.072, 2.759, 21.001], [4.278, 7.3, 18.837], [9.244, 3.023, 22.987], [4.823, 6.391, 20.492], [3.993, 1.612, 22.506], [5.749, 8.275, 22.979], [9.145, 2.024, 20.405], [3.999, 0.358, 24.089], [4.001, 9.391, 22.695], [9.71, 9.725, 20.61], [6.822, 0.765, 16.891], [0.496, 4.138, 22.696], [6.848, 2.088, 14.669], [0.526, 1.359, 18.628], [10.109, 4.42, 13.37], [9.093, 2.657, 14.846], [5.642, 2.826, 20.87], [8.725, 1.425, 16.753], [8.015, 8.188, 19.574], [2.994, 8.545, 12.686], [10.398, 3.702, 16.729], [6.051, 0.278, 13.194], [8.726, 8.02, 14.986], [3.016, 2.052, 11.701], [4.792, 7.841, 16.497], [1.596, 5.02, 14.565], [2.539, 1.296, 16.645], [3.627, 6.445, 14.027], [8.225, 6.5, 17.413]]}, "structure_after_r2SCAN": {"cell_angstrom": [10.5, 10.5, 30.0], "elements": "O O O Si O Si O Si O O O Si Si O Si O Si O O Si O O O Si Si O O O Si Si O Si O Si O Si O Si O Si O O Si O Si O O O O Si O O O O O O O O O O Si O Si O Si O O O O O Si O O O O O Hf O Hf Hf Hf Hf O O O O Hf O O Hf O O Hf O O Hf O O Hf O O O Hf O O O O Hf O Hf Hf O O O Hf O Hf O Hf O Hf O O Hf O O O O O O O O O O Hf Hf O Hf O Hf O O Hf O O O O La O O Ba Ba O Ba Ba O Ba La Ba O O", "tags": "00010110010111000001011011011100011010101001101101001010110000110101000111112111221121212222221222112111212122122211121211122221211211212212211211111111111111111", "positions_angstrom": [[5.747, 2.725, 7.83], [1.735, 3.892, 5.861], [0.318, 4.396, 8.008], [6.326, 2.97, 9.347], [6.294, 5.914, 7.69], [3.53, 3.355, 10.935], [3.236, 0.398, 13.581], [0.259, 4.372, 6.38], [9.318, 0.576, 5.599], [5.715, 5.011, 13.806], [5.131, 6.697, 5.594], [10.109, 7.565, 11.564], [1.222, 4.734, 9.345], [1.012, 0.212, 12.103], [8.843, 1.992, 6.26], [10.344, 5.91, 5.977], [7.461, 5.685, 8.792], [9.013, 8.357, 6.239], [1.593, 8.544, 7.963], [6.106, 7.48, 11.123], [6.5, 4.325, 5.639], [5.407, 8.73, 10.211], [0.195, 7.879, 10.08], [5.953, 2.95, 6.241], [1.58, 7.737, 9.324], [9.998, -0.334, 14.207], [3.918, 0.04, 8.826], [0.304, 4.684, 10.648], [9.661, 4.762, 11.795], [4.178, 8.93, 9.193], [9.634, 3.344, 5.77], [9.035, 6.769, 6.441], [1.346, 0.962, 8.632], [2.144, 1.287, 12.77], [8.726, 3.454, 11.445], [6.416, 5.857, 6.06], [9.396, 8.984, 11.914], [2.049, 9.017, 6.481], [7.157, 1.787, 10.151], [10.226, 0.905, 8.663], [4.844, 6.513, 11.606], [4.352, 7.884, 7.933], [3.193, 3.701, 6.589], [1.866, 6.192, 9.074], [4.507, 5.565, 12.912], [0.735, 9.336, 5.623], [2.864, 8.425, 10.081], [2.515, 3.868, 9.78], [9.304, 1.963, 7.829], [8.57, 1.92, 10.98], [8.743, 6.346, 8.014], [9.842, 10.011, 7.936], [1.342, 2.378, 13.616], [4.4, 3.028, 5.676], [9.074, 6.286, 11.584], [3.531, 5.275, 7.07], [5.033, 3.289, 10.275], [3.574, 4.347, 12.242], [7.236, 1.981, 5.924], [2.794, 10.474, 6.588], [9.833, 9.723, 6.336], [7.792, 6.409, 5.486], [9.998, 10.313, 12.65], [8.782, 0.957, 12.3], [3.943, 6.858, 6.696], [9.793, 1.274, 10.144], [7.516, 4.09, 9.109], [6.978, 6.576, 10.059], [2.828, 7.73, 5.883], [3.059, 2.506, 7.711], [2.815, 0.906, 7.941], [6.707, 8.149, 12.418], [5.577, 4.72, 16.997], [5.665, 0.024, 19.841], [0.731, 7.267, 12.638], [7.678, 3.759, 15.862], [0.971, 5.206, 23.688], [6.777, 5.255, 19.513], [5.887, 3.384, 15.13], [1.824, 5.994, 19.928], [2.722, 7.87, 22.584], [7.97, 5.206, 23.688], [4.812, 9.549, 17.366], [0.511, 6.265, 15.64], [7.971, 6.458, 22.105], [4.022, 2.388, 18.204], [9.72, 7.869, 22.586], [7.814, -0.318, 18.505], [7.968, 3.734, 22.3], [6.217, 2.619, 22.59], [0.969, 8.985, 22.301], [9.718, 4.058, 24.116], [7.971, -0.046, 23.694], [7.968, 1.208, 22.113], [5.62, 1.488, 15.893], [0.97, -0.047, 23.695], [6.225, 9.307, 24.116], [2.72, 4.056, 24.118], [4.468, 8.994, 19.253], [2.863, 7.588, 20.354], [7.973, 8.987, 22.297], [7.536, 2.299, 18.266], [7.491, 4.435, 17.86], [3.561, 4.847, 19.77], [6.215, 1.25, 24.067], [9.416, 4.051, 18.503], [2.718, 6.498, 24.056], [3.737, 4.212, 17.657], [6.22, 6.501, 24.058], [4.469, 5.206, 23.686], [0.898, 0.474, 20.041], [4.466, 3.733, 22.298], [9.718, 9.305, 24.119], [9.722, 1.248, 24.067], [10.454, 5.396, 17.328], [1.944, 5.154, 17.912], [7.558, 1.131, 19.92], [2.717, 1.246, 24.069], [9.756, 2.169, 17.781], [6.217, 4.06, 24.112], [4.256, 1.549, 20.008], [5.947, 7.904, 20.459], [10.677, 6.536, 19.058], [2.718, 2.616, 22.593], [0.97, 6.458, 22.103], [4.47, 6.459, 22.103], [2.722, 9.304, 24.114], [7.056, 9.307, 15.515], [9.722, 6.499, 24.06], [2.971, -0.154, 19.629], [3.531, 3.662, 15.714], [0.97, 1.206, 22.111], [2.526, 2.31, 20.581], [4.6, 7.009, 18.405], [9.718, 2.618, 22.592], [5.128, 6.077, 20.076], [4.467, 1.207, 22.111], [6.223, 7.87, 22.584], [9.607, 1.728, 20.003], [4.472, -0.047, 23.694], [4.474, 8.986, 22.3], [10.26, 9.454, 20.143], [6.999, 0.303, 16.773], [0.97, 3.733, 22.301], [6.842, 2.418, 13.705], [0.871, 1.081, 18.104], [10.052, 4.577, 13.32], [9.149, 2.525, 14.424], [6.103, 2.452, 20.514], [8.79, 1.158, 16.289], [8.426, 7.821, 19.305], [2.824, 8.506, 12.734], [10.608, 3.445, 16.308], [6.123, 0.128, 13.264], [9.081, 7.691, 14.693], [2.996, 1.926, 11.48], [5.395, 7.314, 16.048], [1.701, 4.675, 14.463], [2.982, 0.876, 16.386], [3.515, 6.371, 13.916], [8.458, 6.143, 17.163]]}, "run_times": ["melt and quench of 2 cells with the learned potential PET-MAD, 64 runs (161 atoms): 2,527 to 5,559 s each on 4 vCPUs (AMD EPYC, Intel Xeon).", "r²SCAN relaxation, 128 runs (161 atoms): 138 to 1,475 s each on 16 vCPUs (AMD EPYC, Intel Xeon).", "HSE06 single point, 4 runs (161 atoms): 414 to 770 s each on 16 vCPUs (AMD EPYC, Intel Xeon)."]}